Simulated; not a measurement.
{"formula": "BaPdF6", "space_group": "R-3", "property": "infrared spectrum", "method": {"name": "r²SCAN, from the harmonic vibrations at Γ and the Born charges", "program": "dft", "known_error": "In our tests of r²SCAN on 200 measured infrared and Raman lines of 41 crystals, half of the frequencies were within 1.6% and nine in ten within 7%, soft ones worst, but no intensity was compared with a measurement."}, "notes": ["By symmetry, the optical modes are 3Ag + 3Eg, seen in Raman spectra alone; and 4Au + 4Eu, seen in infrared spectra alone.", "Only a few kinds of bond are examined in naming a mode's motion, so it may also stretch others.", "The lines are at their harmonic, transverse frequencies. Stability away from Γ wasn't calculated. Intensities are areas, averaged over directions and for a mole of the formula as it's written. A relative one has the largest as 100, and is null where symmetry forbids the line. Brackets give the direction of the field that is absorbed. Only the main shares of the kinetic energy are given.", "The remaining notes are on the crystal's structure and ground state.", "In our tests on compounds of Rh, Ir, Pd, Pt or Au with oxygen or a halogen, the gap in r²SCAN was typically 30 to 50% narrower than HSE06's, which may itself be too wide."], "values": {"infrared_active_lines": 8, "strongest_line_cm-1": 582, "its_intensity_km_per_mol": 729, "total_intensity_km_per_mol": 1525, "highest_polar_longitudinal_frequency_cm-1": 652, "lines": [{"frequency_cm-1": 78, "symmetry": "Au (∥ c)", "relative_intensity": 11, "raman_active": false, "kinetic_energy": "Ba 58%, F 28%"}, {"frequency_cm-1": 81, "symmetry": "Eg", "relative_intensity": null, "raman_active": true, "kinetic_energy": "F 100%", "motion": "turns PdF₆ groups"}, {"frequency_cm-1": 92, "symmetry": "Eu (⊥ c)", "relative_intensity": 21, "raman_active": false, "kinetic_energy": "Ba 60%, F 21%, Pd 19%"}, {"frequency_cm-1": 125, "symmetry": "Ag", "relative_intensity": null, "raman_active": true, "kinetic_energy": "F 100%", "motion": "turns PdF₆ groups"}, {"frequency_cm-1": 217, "symmetry": "Eu (⊥ c)", "relative_intensity": 1, "raman_active": false, "kinetic_energy": "F 94%", "motion": "bends PdF₆ groups"}, {"frequency_cm-1": 240, "symmetry": "Ag", "relative_intensity": null, "raman_active": true, "kinetic_energy": "F 100%", "motion": "bends PdF₆ groups"}, {"frequency_cm-1": 241, "symmetry": "Au (∥ c)", "relative_intensity": 4, "raman_active": false, "kinetic_energy": "F 92%", "motion": "bends PdF₆ groups"}, {"frequency_cm-1": 243, "symmetry": "Eg", "relative_intensity": null, "raman_active": true, "kinetic_energy": "F 100%", "motion": "bends PdF₆ groups"}, {"frequency_cm-1": 291, "symmetry": "Au (∥ c)", "relative_intensity": 4, "raman_active": false, "kinetic_energy": "F 80%, Pd 20%", "motion": "bends PdF₆ groups"}, {"frequency_cm-1": 294, "symmetry": "Eu (⊥ c)", "relative_intensity": 12, "raman_active": false, "kinetic_energy": "F 85%", "motion": "bends PdF₆ groups"}, {"frequency_cm-1": 554, "symmetry": "Eg", "relative_intensity": null, "raman_active": true, "kinetic_energy": "F 100%", "motion": "stretches Pd–F antisymmetrically"}, {"frequency_cm-1": 576, "symmetry": "Ag", "relative_intensity": null, "raman_active": true, "kinetic_energy": "F 100%", "motion": "stretches Pd–F symmetrically"}, {"frequency_cm-1": 582, "symmetry": "Eu (⊥ c)", "relative_intensity": 100, "raman_active": false, "kinetic_energy": "F 68%, Pd 32%", "motion": "stretches Pd–F antisymmetrically"}, {"frequency_cm-1": 600, "symmetry": "Au (∥ c)", "relative_intensity": 56, "raman_active": false, "kinetic_energy": "F 69%, Pd 31%", "motion": "stretches Pd–F antisymmetrically"}]}, "structure": {"cell": {"a": 5.366, "c": 15.119}, "sites": [["Ba", "3a", 0, 0, 0], ["Pd", "3b", 0, 0, 0.5], ["F", "18f", 0.0118, 0.4331, 0.0921]], "relaxed_in": "r²SCAN", "starting_structure": "a calculated one from the Alexandria database"}, "ground_state": {"method": "r²SCAN", "program": "dft", "energy_above_hull_meV_per_atom": 55, "magnetic_order": "none"}, "notes_on_the_results": {"notes": ["The Born charges, as means over directions and each element's atoms, are 2.78 for Ba, 2.83 for Pd and −0.93 for F. A line's dipole needn't follow from the mean Born charges, since their principal values run from −1.77 to −0.41 for F.", "The remaining notes are on the crystal's structure and ground state.", "The crystal lies 55 meV per atom above another structure of this formula, one built by analogy with a form of BaNiF₆, in space group R-3m."]}, "run_times": {"this_property": ["r²SCAN DFPT Γ-point phonons, permittivity and Born charges with their ground state (8 atoms, 5×5×5 k-mesh, further k-points of its own for the field's response): 11 s on 16 vCPUs (AMD EPYC)."]}}